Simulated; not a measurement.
{"material": "amorphous SiO₂/largely crystalline HfO₂ with an oxide layer of 75% Ac and 25% Pb", "family": "dipole layers between amorphous silica and largely crystalline hafnia", "design": {"dopant": "Pb", "codopant": "Ac", "share": 75}, "added_cations_1e14_per_cm2": {"Ac": 5.44, "Pb": 1.81}, "method": "Learned potentials made this structure. NEP89 quenched the two films, and PET-MAD relaxed them, and then, with every mass set to 25 u, melted the middle of the stack at 5000 K, held it at 3200 K for 4.5 ps, cooled it to 1400 K in 9 ps and then to 100 K, and relaxed it. r²SCAN at 500 eV (PAW, Γ point, dipole correction) then relaxed it for up to 12 steps, towards 0.12 eV/Å. Atoms tagged 0 stayed where the potentials put them, and those tagged 2 moved as one body. The undoped stacks' and crystalline oxides' values were calculated beforehand in the DFT code, with the same PAW files. A threshold shift is the vacuum step of a blank, which is the same stack with a layer of HfO₂, less this stack's.", "check_against_measurements": "This method missed its check: for six elements, differences between mean shifts were 0.32 V off, where 0.25 was allowed and predicting no change gives 0.44. That supports a large change's direction, and not its size. The other quantities are unchecked. No measured shift was compared for Ac. No measured shift was compared for Pb.", "limits": "There is no silicon channel, gate metal or fixed charge, and the layer was put at the interface by hand. The potentials have no explicit long-range electrostatics. PET-MAD's energies favour large dipoles more than r²SCAN's do, so it probably exaggerates differences between layers. The slab's free faces can set its gap. The melt's height is fixed by an assumed volume for each oxide, which the added thickness mostly repeats.", "note": "This is one small glass. Its step scatters from glass to glass by 0.6 to 1.2 V, depending on the layer, so only the mean of many is a prediction. A state's shares are as the DFT code divides it among the atoms, and another division would give other shares.", "zero_of_the_shifts": "The blank only adds HfO₂ to HfO₂, which should shift nothing, yet its vacuum step lies 0.26 ± 0.05 V from that of the stack with no layer, for an unknown cause. So the zero of these shifts is unsure by about that much, and those from the blank were mostly more negative than the measured ones.", "threshold_shift_of_all_cells_V": {"mean": -0.815, "standard_error": 0.072, "cells": 127, "mean_from_the_stack_with_no_layer": -0.549}, "r2SCAN": {"vacuum_step_hafnia_less_silica_eV": 0.479, "slab_gap_eV": 2.586, "highest_filled_state_shares": {"O": 0.94, "Si": 0.0, "Hf": 0.03, "Ac": 0.02, "Pb": 0.0}, "lowest_empty_state_shares": {"O": 0.42, "Si": 0.03, "Hf": 0.0, "Ac": 0.02, "Pb": 0.53}, "threshold_shift_V": -1.874, "largest_force_left_eV_per_angstrom": 0.263, "dopants": {"Ac": {"effective_coordination_number": 5.6, "oxygen_bond_angstrom": 2.513, "share_of_its_oxygens_on_Si": 0.62, "share_of_its_oxygens_on_Hf": 0.52}, "Pb": {"effective_coordination_number": 3.36, "oxygen_bond_angstrom": 2.384, "share_of_its_oxygens_on_Si": 0.88, "share_of_its_oxygens_on_Hf": 0.12}}, "Si_O_Si_bridges": 38, "oxygens_on_one_Si": 19, "O_O_bonds": 0}, "structure_from_the_learned_potentials": {"cell_angstrom": [10.5, 10.5, 30.0], "elements": "O O Si O Si O O O O O Si Si O O O O O O O Si O O Si O O O O O Si O O O O Si O Si O Si O O Si O O O Si O O O Si O Si Si Si Si Si O O O O O O O O O Si Si Si Si O Si O Si O O O Hf O O O O O O O Hf Hf O O O O O Hf Hf O O O O O O Hf Hf O O Hf O Hf O O Hf Hf O Hf Hf O O Hf O Hf O O Hf O O O O O O Hf O Hf O O Hf O O O Hf O Hf Hf O O Hf Hf O Ac O O O O Ac Ac O O O O Pb Pb Ac Ac Ac O O O", "tags": "1110110010000111110001001100101010111010100110110100000000110000011111112122121211122221112122111121111112211221122212222121222211221112112221121111111111111111111", "positions_angstrom": [[1.779, 5.812, 14.758], [8.902, 5.923, 10.979], [1.84, 0.699, 9.616], [2.556, 7.418, 8.822], [10.141, 2.857, 10.716], [0.797, 1.092, 17.363], [2.048, 0.667, 7.995], [3.734, 3.728, 6.061], [1.506, 9.627, 9.958], [0.396, 8.59, 7.777], [4.088, 7.032, 8.472], [5.14, 9.681, 6.943], [4.251, 5.845, 7.384], [6.734, 9.456, 12.891], [10.076, 3.513, 12.279], [7.445, 4.449, 12.58], [0.263, 7.339, 10.071], [0.237, 6.947, 12.685], [7.866, 5.01, 7.672], [4.957, 4.532, 6.746], [5.914, 10.472, 8.144], [8.2, 0.027, 9.42], [1.022, 4.642, 8.635], [4.654, 8.32, 7.682], [6.221, 1.449, 10.565], [6.435, 8.909, 10.344], [7.579, 8.41, 7.973], [7.849, 2.363, 8.412], [8.808, 3.856, 13.393], [9.134, 9.117, 5.901], [8.159, 2.735, 14.325], [1.551, 3.405, 7.723], [6.913, 4.482, 10.008], [1.189, 8.236, 9.126], [4.712, 1.179, 14.228], [9.859, 7.177, 11.375], [6.558, 6.797, 11.696], [7.139, 3.821, 8.492], [8.05, 6.187, 16.737], [9.204, 5.132, 5.529], [7.038, 7.442, 16.359], [6.347, 9.361, 5.867], [3.873, 10.435, 6.27], [2.223, 4.905, 9.68], [3.606, 1.681, 15.338], [7.524, 7.031, 5.786], [4.31, 5.56, 12.321], [0.698, 1.692, 10.297], [2.306, 0.413, 6.411], [3.191, 1.227, 10.334], [7.704, 5.474, 6.124], [7.001, 9.549, 8.967], [0.225, 5.644, 5.917], [2.143, 3.384, 6.181], [7.676, 8.526, 6.348], [5.615, 3.677, 7.963], [6.231, 4.824, 5.717], [2.024, 1.841, 5.678], [4.242, 8.269, 11.888], [10.295, 4.036, 9.595], [0.423, 7.21, 5.461], [0.58, 5.734, 7.511], [1.295, 9.807, 5.746], [1.266, 4.502, 5.352], [0.193, 8.676, 6.186], [4.75, 6.848, 11.468], [7.451, 5.353, 11.254], [7.642, 1.497, 9.839], [9.942, 0.728, 15.151], [0.734, 1.429, 15.815], [8.692, 2.186, 10.835], [7.182, 8.48, 11.745], [9.304, 6.775, 22.813], [4.051, 5.011, 20.8], [7.554, 9.528, 24.586], [5.807, 8.239, 24.207], [2.097, 7.75, 18.796], [2.308, 4.255, 22.623], [0.596, 5.383, 20.88], [4.058, 1.845, 24.645], [0.548, 2.819, 20.812], [4.069, 1.356, 16.858], [6.399, 7.753, 17.831], [9.31, 2.996, 24.211], [0.556, 0.411, 23.112], [5.812, 4.247, 22.626], [0.56, 1.845, 24.64], [5.901, 0.022, 18.878], [9.242, 0.101, 19.078], [7.626, 5.427, 20.965], [9.305, 8.24, 24.205], [9.288, 9.181, 20.476], [4.051, 9.529, 24.581], [7.555, 7.087, 24.633], [4.14, 0.232, 20.953], [0.55, 0.047, 20.964], [4.196, 8.169, 20.418], [7.41, 8.102, 20.444], [7.556, 5.656, 23.107], [1.995, 4.679, 16.401], [7.612, 2.847, 20.613], [2.35, 10.422, 19.048], [5.785, 9.419, 20.569], [9.446, 2.599, 18.902], [2.294, 9.08, 20.471], [4.053, 7.089, 24.633], [4.056, 4.284, 24.578], [0.636, 1.294, 19.326], [7.59, 1.344, 19.189], [0.552, 9.53, 24.577], [4.054, 5.658, 23.107], [7.721, 6.591, 19.106], [5.366, 2.542, 19.449], [7.56, 1.843, 24.648], [4.057, 0.411, 23.119], [0.558, 4.286, 24.574], [2.197, 4.038, 20.471], [5.81, 9.498, 22.628], [2.307, 6.778, 22.809], [5.81, 2.993, 24.213], [2.309, 1.525, 22.824], [7.53, 0.136, 21.0], [5.806, 6.771, 22.816], [0.506, 8.031, 20.723], [2.304, 9.501, 22.623], [9.308, 4.25, 22.623], [2.309, 2.997, 24.209], [5.809, 1.522, 22.831], [4.052, 1.122, 18.878], [7.503, 1.819, 17.194], [9.307, 1.526, 22.827], [7.558, 0.408, 23.12], [6.191, 5.219, 18.837], [9.384, 7.798, 18.809], [3.378, 3.308, 15.152], [2.305, 8.241, 24.202], [5.956, 6.97, 15.266], [5.954, 4.107, 20.493], [0.555, 5.66, 23.101], [7.561, 4.284, 24.581], [9.3, 9.501, 22.626], [9.344, 3.917, 20.541], [0.521, 6.592, 19.14], [0.556, 7.09, 24.629], [8.939, 3.819, 16.836], [9.332, 5.049, 14.335], [2.125, 1.03, 15.01], [8.785, 8.376, 11.647], [2.037, 4.997, 18.656], [7.608, 0.482, 15.26], [4.715, 0.16, 12.014], [2.543, 2.432, 19.344], [3.839, 5.434, 16.512], [0.418, 5.901, 16.973], [4.781, 6.547, 9.854], [1.62, 5.098, 12.739], [3.94, 3.555, 10.134], [4.176, 6.602, 18.535], [5.128, 4.935, 14.653], [10.083, 7.153, 15.213], [0.665, 3.124, 15.87], [8.026, 8.588, 15.735], [9.274, 5.203, 18.975]]}, "structure_after_r2SCAN": {"cell_angstrom": [10.5, 10.5, 30.0], "elements": "O O Si O Si O O O O O Si Si O O O O O O O Si O O Si O O O O O Si O O O O Si O Si O Si O O Si O O O Si O O O Si O Si Si Si Si Si O O O O O O O O O Si Si Si Si O Si O Si O O O Hf O O O O O O O Hf Hf O O O O O Hf Hf O O O O O O Hf Hf O O Hf O Hf O O Hf Hf O Hf Hf O O Hf O Hf O O Hf O O O O O O Hf O Hf O O Hf O O O Hf O Hf Hf O O Hf Hf O Ac O O O O Ac Ac O O O O Pb Pb Ac Ac Ac O O O", "tags": "1110110010000111110001001100101010111010100110110100000000110000011111112122121211122221112122111121111112211221122212222121222211221112112221121111111111111111111", "positions_angstrom": [[2.387, 5.326, 14.504], [9.118, 5.861, 11.087], [1.889, 0.646, 9.616], [2.556, 7.418, 8.822], [10.181, 2.762, 10.592], [1.718, 0.394, 16.903], [2.048, 0.667, 7.995], [3.734, 3.728, 6.061], [1.537, 9.591, 9.958], [0.396, 8.59, 7.777], [4.088, 7.032, 8.472], [5.14, 9.681, 6.943], [4.251, 5.845, 7.384], [6.791, 9.236, 12.892], [10.328, 3.274, 12.144], [7.771, 4.318, 12.565], [0.291, 7.313, 10.048], [0.409, 7.123, 12.714], [7.866, 5.01, 7.672], [4.957, 4.532, 6.746], [5.914, 10.472, 8.144], [8.2, 0.022, 9.401], [1.022, 4.642, 8.635], [4.654, 8.32, 7.682], [6.202, 1.417, 10.541], [6.449, 8.861, 10.33], [7.579, 8.41, 7.973], [7.849, 2.363, 8.412], [9.194, 3.721, 13.309], [9.134, 9.117, 5.901], [8.566, 2.605, 14.264], [1.551, 3.405, 7.723], [7.04, 4.458, 10.018], [1.189, 8.236, 9.126], [5.468, 1.096, 13.997], [9.984, 7.204, 11.427], [6.712, 6.668, 11.619], [7.139, 3.821, 8.492], [8.975, 5.773, 16.572], [9.204, 5.132, 5.529], [7.8, 6.875, 16.172], [6.347, 9.361, 5.867], [3.873, 10.435, 6.27], [2.246, 4.912, 9.634], [4.389, 1.163, 15.233], [7.524, 7.031, 5.786], [4.636, 5.142, 12.023], [0.691, 1.61, 10.128], [2.306, 0.413, 6.411], [3.204, 1.138, 10.395], [7.704, 5.474, 6.124], [7.001, 9.549, 8.967], [0.225, 5.644, 5.917], [2.143, 3.384, 6.181], [7.676, 8.526, 6.348], [5.615, 3.677, 7.963], [6.231, 4.824, 5.717], [2.024, 1.841, 5.678], [4.327, 7.926, 11.986], [10.279, 3.985, 9.513], [0.423, 7.21, 5.461], [0.58, 5.734, 7.511], [1.295, 9.807, 5.746], [1.266, 4.502, 5.352], [0.193, 8.676, 6.186], [4.9, 6.596, 11.407], [7.668, 5.263, 11.269], [7.623, 1.486, 9.833], [10.676, 0.308, 14.722], [1.488, 0.934, 15.418], [8.712, 2.156, 10.793], [7.249, 8.353, 11.686], [10.295, 5.966, 22.463], [5.034, 4.198, 20.444], [8.545, 8.719, 24.237], [6.798, 7.43, 23.857], [3.048, 7.011, 18.533], [3.299, 3.446, 22.274], [1.572, 4.592, 20.586], [5.049, 1.036, 24.296], [1.523, 2.033, 20.414], [4.965, 0.396, 16.525], [7.208, 7.086, 17.695], [10.301, 2.188, 23.861], [1.546, -0.398, 22.763], [6.803, 3.438, 22.277], [1.551, 1.036, 24.29], [6.883, -0.732, 18.548], [10.229, -0.617, 18.707], [8.574, 4.659, 20.64], [10.296, 7.431, 23.856], [10.271, 8.478, 20.144], [5.042, 8.721, 24.231], [8.546, 6.279, 24.284], [5.102, -0.545, 20.589], [1.526, -0.696, 20.593], [5.161, 7.416, 20.112], [8.409, 7.354, 20.194], [8.547, 4.847, 22.757], [2.695, 4.19, 16.162], [8.595, 2.076, 20.29], [3.279, 9.678, 18.677], [6.777, 8.623, 20.202], [10.392, 1.896, 18.519], [3.258, 8.342, 20.13], [5.044, 6.281, 24.283], [5.047, 3.476, 24.229], [1.592, 0.546, 18.904], [8.548, 0.614, 18.839], [1.542, 8.722, 24.228], [5.045, 4.85, 22.757], [8.667, 5.893, 18.822], [6.352, 1.761, 19.106], [8.551, 1.034, 24.298], [5.047, -0.398, 22.769], [1.548, 3.477, 24.225], [3.163, 3.249, 20.124], [6.801, 8.689, 22.279], [3.298, 5.969, 22.459], [6.801, 2.185, 23.864], [3.3, 0.717, 22.475], [8.52, -0.628, 20.647], [6.796, 5.963, 22.467], [1.465, 7.288, 20.461], [3.294, 8.692, 22.273], [10.299, 3.442, 22.274], [3.3, 2.188, 23.859], [6.8, 0.714, 22.482], [5.025, 0.332, 18.571], [8.33, 1.195, 16.907], [10.298, 0.717, 22.477], [8.548, -0.4, 22.77], [7.249, 4.4, 18.457], [10.348, 7.123, 18.518], [4.14, 2.748, 15.518], [3.296, 7.433, 23.853], [6.8, 6.216, 15.111], [6.944, 3.322, 20.14], [1.546, 4.852, 22.752], [8.551, 3.475, 24.232], [10.291, 8.692, 22.277], [10.321, 3.149, 20.192], [1.461, 5.869, 18.907], [1.547, 6.281, 24.279], [9.669, 3.292, 16.561], [10.01, 4.845, 14.097], [2.942, 0.599, 14.589], [8.84, 8.356, 11.518], [2.919, 4.258, 18.353], [8.212, 0.063, 14.874], [4.705, -0.084, 12.063], [3.545, 1.686, 18.965], [4.405, 5.198, 16.131], [1.2, 5.375, 16.824], [4.876, 6.52, 9.773], [1.613, 5.082, 12.568], [3.964, 3.492, 10.143], [5.108, 5.79, 18.283], [5.627, 4.382, 14.345], [10.879, 6.994, 15.382], [1.381, 2.602, 15.564], [8.611, 8.151, 15.548], [10.218, 4.517, 18.718]]}, "run_times": ["melt and quench of 2 cells with the learned potential PET-MAD, 64 runs (163 atoms): 2,033 to 6,212 s each on 4 vCPUs (AMD EPYC, Intel Xeon).", "r²SCAN relaxation, 128 runs (163 atoms): 341 to 1,994 s each on 16 vCPUs (AMD EPYC, Intel Xeon).", "HSE06 single point, 4 runs (163 atoms): 802 to 1,280 s each on 16 vCPUs (AMD EPYC, Intel Xeon)."]}